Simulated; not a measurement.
{"series": "The residual resistivity of Al3Zr (D023) as it loses its order", "what_changes": "the long-range chemical order, and lastly the lattice", "about": "These values are gathered from the members' own records, and the series may have further members that aren't given here. A pair of members is compared in the methods that have both. The methods disagree on it if two put it in opposite orders, each by more than any stated margin, and it's otherwise too close to tell if one is within that margin. Signs are counted likewise. A percentage is null where the mean size is within the margin. Agreement between methods doesn't show that they're right.", "quantities": [{"quantity": "the residual resistivity, in µΩ·cm", "methods_and_checks": [{"for": ["an order of 0.90", "an order of 0.74", "an order of 0.49", "an order of 0.00"], "about": "The Kubo–Greenwood formula on plane-wave DFT in VASP, with our own extrapolation from an added scattering rate η to none, in three random supercells of about 200 sites, with their atoms at rest after relaxations by a learned potential and then PBEsol. The cells' scatter leaves a value unsure by several per cent or more, in all the methods alike, so close members' order is unsure. We didn't calculate whether a crystal would hold so much disorder. We compared about 680 of our results with about 3 defects for each 100 sites, in PBEsol, with the dilute limit by another method and program, which they needn't match exactly. In hosts with ample carriers, about 530 defects with no spin gave a median of 0.99 times that limit, with four fifths between 0.78 and 1.22 times, and all between 0.3 and 2.5. Another 70 weak scatterers, whose limit is under 5 µΩ·cm, gave 0.8 to 2.3 times, and 34 that were run with spin 0.2 to 1.9. In semimetals and other hosts with few carriers, 46 gave 0.1 to 3.3 times. That leaves out the cases that we call unresolved and ten whose guests lay in another place, and no larger amount was compared. The functionals share these errors, so their spread is no bound on them. This method narrowly passed its lab check on crystals. r²SCAN (or PBEsol, for three with moments) was off by a factor of 1.32 on average, where our limit for passing is 1.35, against the measured residual resistivities of 21 crystals with 2 to 26% of vacancies or solutes. It gave 0.6 to 1.3 times the measured value, but 3.5 times for one nitride whose perfect crystal is unstable. It put in the right order all ten pairs that differ only in amount, and whose measured values differ by over 20%. None had interstitials or exchanged atoms, and none was of NiAl, TiN, Ru, Mo, Rh or Ir."}, {"for": ["amorphous"], "about": "The Kubo–Greenwood formula on plane-wave DFT in VASP, with our own extrapolation from an added scattering rate η to none, in three glasses of about 140 atoms that a learned potential quenched, with their atoms at rest after relaxations by a learned potential and then PBEsol. The cells' scatter leaves a value unsure by several per cent or more, in all the methods alike, so close members' order is unsure. We haven't tested the size of the glass's cell, or the speed of its quench. This method missed its lab check on glasses. r²SCAN (or PBEsol, for one with moments) was off by a factor of 1.5 on average, where our limit for passing is 1.35, against the measured resistivities of 14 amorphous alloys of transition metals with Si, Al or N. It was too low for 12 of them, and sevenfold too low for the richest in Si. It also put two of Ti with Si in the wrong order, among three pairs that differ only in composition. All were of two elements, only one had N, and none had Cu, Ru, Rh, Ir, B, C, O or two transition metals."}], "members": [{"member": "an order of 0.90", "r²SCAN": 119.0, "PBEsol": 120.0, "LDA": 121.0}, {"member": "an order of 0.74", "r²SCAN": 149.0, "PBEsol": 147.0, "LDA": 147.0}, {"member": "an order of 0.49", "note": "A cell changed its shape by 5%, which a film's surroundings might not allow.", "r²SCAN": 133.0, "PBEsol": 129.0, "LDA": 128.0}, {"member": "an order of 0.00", "note": "In the relaxation up to 59% of a cell's atoms on sites moved by over 0.6 Å, so the lattice has partly rebuilt itself, and the name says only how it began. A cell changed its shape by 11%, which a film's surroundings might not allow.", "r²SCAN": 134.0, "PBEsol": 130.0, "LDA": 129.0}, {"member": "amorphous", "r²SCAN": 165.0, "PBEsol": 162.0, "LDA": 161.0}], "agreement": {"margin": 2.0, "all methods": {"on_each_member's_sign": {"agree": 5, "disagree": 0}, "on_each_pair's_order": {"agree": 9, "disagree": 0, "too_close_to_tell": 1}}, "PBEsol against r²SCAN": {"on_each_member's_sign": {"agree": 5, "disagree": 0}, "on_each_pair's_order": {"agree": 9, "disagree": 0, "too_close_to_tell": 1}, "mean_difference": -2.4, "mean_absolute_difference_as_percent_of_the_mean_size": 2.0, "mean_absolute_difference_in_changes_between_members_as_percent_of_their_mean_size": 11.1}, "LDA against r²SCAN": {"on_each_member's_sign": {"agree": 5, "disagree": 0}, "on_each_pair's_order": {"agree": 9, "disagree": 0, "too_close_to_tell": 1}, "mean_difference": -2.8, "mean_absolute_difference_as_percent_of_the_mean_size": 2.6, "mean_absolute_difference_in_changes_between_members_as_percent_of_their_mean_size": 15.7}}}]}